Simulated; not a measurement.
{"material": "amorphous Ti₀.₉Ba₀.₁O₁.₉ on GaN", "family": "amorphous insulators on GaN and silicon carbide", "design": {"channel": "GaN", "host": "Ti", "guest": "Ba", "share": 0.1, "nitrogen": 0}, "what": "one cell of amorphous Ti₀.₉Ba₀.₁O₁.₉", "formula": "Ba4Ti32O68", "method": "Quenched from the melt with the learned potential PET-MAD, which also gave the vibrations, and relaxed with its cell in r²SCAN (our DFT code). The gap with vibrations is from one snapshot, so its difference from the gap at rest is noisy. A gap is at Γ. It passes over one filled level for every 20 anions, and up to as many empty ones that are spread over fewer than ten atoms. The number of empty levels that are passed over is 1 in r²SCAN, 0 in HSE06, and in dielectric-dependent PBE0 0 at rest and 1 in the snapshot. So those four gaps may not all end on the same level. With no empty level passed over in each, and the same filled ones, the gaps would be 3.50, 4.71, 5.37 and 4.84 eV. Our DFT code is version 0.2.0, and VASP is version 6.6.1, in our patched build r10. PET-MAD gives forces in two ways, as the gradient of its energy and by a quicker direct prediction, which needn't agree with it. This cell was quenched with the gradient, and the glasses in the method's own check against measurements with the direct forces. The optical permittivity is from r²SCAN in VASP.", "check_against_measurements": {"summary": "Barriers for holes were compared with 18 photoemission values from three groups, mostly of simple oxides on GaN. A change of insulator within one group's values was 0.63 eV off, against 1.03 eV for predicting no change, but among the metal oxides alone it was hardly better than predicting no change. Barriers for electrons failed the same check (1.6 eV off, no better than no change), and oxynitrides, the interface's own dipole and the other properties are unchecked.", "properties": {"barrier for holes": {"bar": "missed, with an error in a change of 0.63 eV, where 0.5 was allowed and predicting no change gives 1.03", "least_change_taken_as_resolved": "0.65 eV"}}, "failed": {"barrier for electrons": "an error in a change of 1.63 eV, against a bar of 0.50 and 1.60 for predicting no change"}}, "known_limit": "Against 12 measured cases on GaN and SiC, ten of this method's conduction edges were within about 0.8 eV, as often high as low. MgO's was about 3 eV too low, and that of an oxide of Al and Ti 1.5 eV too high. So a change in the barrier for electrons between insulators was no better than predicting none.", "caveats": ["By our own rule, a cell is partly crystallised if its cations' strongest Bragg peak is over half a perfect crystal's. Glassy ones have 0.15 to 0.4 of it, and some lie between.", "The hybrid's gaps of these glasses can miss those of real films by about 2 eV either way. Silica's is 9.9 eV against a measured 8.9 (Afanas'ev and Stesmans, 2000), and MgO's barriers on GaN are 2.3 eV for holes and 0.1 for electrons, against a measured 1.2 and 2.8 (Supardan and colleagues, 2019)."], "quench_ps": 14.4, "partly_crystallised": false, "density_g_cm3": 3.425, "optical_permittivity_zz": 4.197, "gap_ev": {"r2scan": 3.566, "hse06": 4.714, "dielectric_dependent_pbe0": 5.371, "dielectric_dependent_pbe0_with_vibrations": 5.008}, "cations": {"Ba": {"anions_around": 7.25, "median_bond_angstrom": 2.792}, "Ti": {"anions_around": 5.156, "median_bond_angstrom": 1.903}}, "largest_force_left_ev_angstrom": 0.054, "structure_from_learned_potential": {"lattice_angstrom": [[11.713, 0.0, 0.0], [0.0, 11.713, 0.0], [0.0, 0.0, 11.713]], "sites_fractional": [["O", 0.3319, 0.624, 0.5367], ["Ti", 0.5674, 0.5061, 0.8016], ["Ti", 0.2667, 0.3229, 0.461], ["Ti", 0.801, 0.7452, 0.3774], ["O", 0.5688, 0.5777, 0.6541], ["O", 0.9086, 0.087, 0.1358], ["O", 0.8497, 0.2372, 0.5846], ["Ti", 0.7902, 0.4542, 0.2858], ["Ti", 0.3711, 0.9821, 0.0694], ["Ti", 0.555, 0.4454, 0.1736], ["O", 0.0727, 0.3234, 0.0562], ["O", 0.9019, 0.7494, 0.6632], ["Ti", 0.3039, 0.1284, 0.6926], ["Ti", 0.8002, 0.8498, 0.6099], ["O", 0.8074, 0.1667, 0.846], ["O", 0.254, 0.9316, 0.1601], ["O", 0.634, 0.6061, 0.9023], ["O", 0.0198, 0.5653, 0.0023], ["Ti", 0.1227, 0.611, 0.3697], ["O", 0.2333, 0.4387, 0.7113], ["Ti", 0.1303, 0.8549, 0.2161], ["Ba", 0.5382, 0.1942, 0.4665], ["O", 0.4489, 0.3461, 0.1], ["O", 0.8771, 0.3725, 0.3882], ["O", 0.5657, 0.9875, 0.8297], ["Ti", 0.5628, 0.8015, 0.4483], ["O", 0.6657, 0.3859, 0.7854], ["Ti", 0.4061, 0.6735, 0.6549], ["O", 0.6541, 0.0709, 0.313], ["Ti", 0.313, 0.4668, 0.8416], ["O", 0.2368, 0.4994, 0.3849], ["O", 0.8788, 0.9584, 0.9723], ["Ti", 0.6114, 0.9439, 0.2487], ["O", 0.8243, 0.6821, 0.0397], ["O", 0.5172, 0.9476, 0.1187], ["O", 0.2691, 0.2647, 0.3301], ["O", 0.4115, 0.5791, 0.7843], ["Ti", 0.5407, 0.1287, 0.7911], ["O", 0.5812, 0.2135, 0.9245], ["O", 0.8626, 0.8655, 0.4524], ["O", 0.6453, 0.1494, 0.6703], ["O", 0.1269, 0.7972, 0.8834], ["Ti", 0.6639, 0.5647, 0.5279], ["O", 0.0169, 0.9468, 0.2577], ["O", 0.2377, 0.5696, 0.9305], ["O", 0.0529, 0.1237, 0.9385], ["Ba", 0.2397, 0.4134, 0.1673], ["O", 0.0573, 0.6031, 0.7559], ["O", 0.0297, 0.3623, 0.8518], ["Ba", 0.6737, 0.8408, 0.9526], ["O", 0.8967, 0.7236, 0.2588], ["O", 0.6562, 0.3748, 0.2706], ["Ti", 0.9032, 0.9287, 0.127], ["O", 0.1663, 0.2218, 0.7502], ["O", 0.6891, 0.8473, 0.7248], ["O", 0.9685, 0.4323, 0.6357], ["O", 0.7619, 0.5773, 0.373], ["O", 0.1737, 0.7512, 0.3258], ["O", 0.6378, 0.9394, 0.5297], ["Ti", 0.9061, 0.1169, 0.9805], ["O", 0.6695, 0.8022, 0.3199], ["O", 0.8542, 0.2753, 0.0164], ["O", 0.757, 0.9149, 0.1647], ["O", 0.3927, 0.1884, 0.8112], ["O", 0.1243, 0.317, 0.5326], ["Ti", 0.1275, 0.2591, 0.9118], ["Ti", 0.959, 0.6048, 0.6315], ["Ti", 0.7233, 0.3203, 0.921], ["Ti", 0.4274, 0.2644, 0.9715], ["O", 0.0237, 0.622, 0.4917], ["O", 0.4899, 0.8961, 0.3558], ["Ti", 0.7319, 0.5548, 0.0187], ["Ti", 0.2469, 0.8742, 0.8201], ["O", 0.061, 0.567, 0.2371], ["Ti", 0.1057, 0.644, 0.8929], ["O", 0.6519, 0.3996, 0.0315], ["Ti", 0.5633, 0.926, 0.6627], ["O", 0.4598, 0.4048, 0.874], ["O", 0.4197, 0.3997, 0.4748], ["O", 0.4514, 0.0497, 0.658], ["Ti", 0.8386, 0.3883, 0.5409], ["O", 0.2266, 0.9981, 0.7279], ["O", 0.6363, 0.5757, 0.1456], ["Ti", 0.9523, 0.6486, 0.1341], ["O", 0.8495, 0.0035, 0.6415], ["O", 0.6807, 0.4059, 0.5144], ["O", 0.8636, 0.4861, 0.1439], ["O", 0.5332, 0.6342, 0.4369], ["O", 0.272, 0.3309, 0.9401], ["O", 0.0356, 0.7889, 0.104], ["Ti", 0.9525, 0.4068, 0.0023], ["O", 0.3092, 0.7693, 0.7309], ["O", 0.4871, 0.803, 0.6001], ["O", 0.7108, 0.7289, 0.5225], ["Ti", 0.7986, 0.1371, 0.6928], ["Ti", 0.1055, 0.3565, 0.6785], ["Ba", 0.8741, 0.0806, 0.3812], ["O", 0.8089, 0.5478, 0.5986], ["O", 0.3205, 0.2019, 0.5566], ["O", 0.367, 0.1335, 0.0392], ["O", 0.8226, 0.4603, 0.9169], ["O", 0.4371, 0.5092, 0.2595], ["O", 0.3464, 0.9097, 0.9355], ["Ti", 0.4006, 0.5352, 0.4129]]}, "structure_after_r2scan": {"lattice_angstrom": [[11.675, -0.104, -0.218], [-0.104, 11.406, 0.164], [-0.218, 0.164, 11.545]], "sites_fractional": [["O", 0.3268, 0.6282, 0.5161], ["Ti", 0.5681, 0.5159, 0.8015], ["Ti", 0.2513, 0.3199, 0.4522], ["Ti", 0.7959, 0.7564, 0.3604], ["O", 0.5702, 0.5771, 0.6514], ["O", 0.9111, 0.0897, 0.1505], ["O", 0.8354, 0.2507, 0.6557], ["Ti", 0.7795, 0.4432, 0.3284], ["Ti", 0.3381, 0.9941, 0.0356], ["Ti", 0.5464, 0.4461, 0.175], ["O", 0.0715, 0.2792, 0.0513], ["O", 0.9228, 0.7723, 0.6639], ["Ti", 0.303, 0.1251, 0.6835], ["Ti", 0.8359, 0.8715, 0.5807], ["O", 0.837, 0.0672, 0.8492], ["O", 0.2484, 0.9179, 0.1367], ["O", 0.6478, 0.6101, 0.8992], ["O", 0.0261, 0.5171, 0.0455], ["Ti", 0.1444, 0.6167, 0.4121], ["O", 0.2273, 0.4618, 0.7153], ["Ti", 0.1407, 0.8304, 0.2089], ["Ba", 0.5535, 0.2019, 0.4547], ["O", 0.4431, 0.3307, 0.1069], ["O", 0.8754, 0.3523, 0.4228], ["O", 0.5653, 0.9656, 0.8282], ["Ti", 0.5539, 0.8143, 0.4293], ["O", 0.6577, 0.3863, 0.7952], ["Ti", 0.3902, 0.6881, 0.6451], ["O", 0.6115, 0.0847, 0.2767], ["Ti", 0.3067, 0.4963, 0.849], ["O", 0.2355, 0.4846, 0.385], ["O", 0.9212, 0.925, 0.0148], ["Ti", 0.5882, 0.9556, 0.2131], ["O", 0.8436, 0.6643, 0.0354], ["O", 0.4816, 0.9815, 0.0866], ["O", 0.2057, 0.25, 0.3288], ["O", 0.4138, 0.6042, 0.7862], ["Ti", 0.5408, 0.1155, 0.8012], ["O", 0.5786, 0.2073, 0.9338], ["O", 0.8768, 0.8782, 0.4241], ["O", 0.6418, 0.1309, 0.6796], ["O", 0.1064, 0.8059, 0.8747], ["Ti", 0.6733, 0.5827, 0.5352], ["O", 0.0374, 0.929, 0.2529], ["O", 0.2313, 0.5954, 0.9424], ["O", 0.0743, 0.0871, 0.9312], ["Ba", 0.2193, 0.424, 0.1618], ["O", 0.0135, 0.5991, 0.8152], ["O", 0.0432, 0.3416, 0.8445], ["Ba", 0.735, 0.8405, 0.9117], ["O", 0.8846, 0.7534, 0.2313], ["O", 0.6374, 0.3787, 0.2896], ["Ti", 0.8837, 0.9302, 0.1613], ["O", 0.185, 0.2191, 0.7585], ["O", 0.7297, 0.9216, 0.6904], ["O", 0.9825, 0.4399, 0.6417], ["O", 0.7774, 0.5901, 0.3865], ["O", 0.1967, 0.7476, 0.3365], ["O", 0.6045, 0.9642, 0.4971], ["Ti", 0.9324, 0.0931, 0.9877], ["O", 0.6634, 0.8199, 0.3088], ["O", 0.8541, 0.2459, 0.9768], ["O", 0.7274, 0.9301, 0.1313], ["O", 0.3986, 0.1901, 0.8069], ["O", 0.1215, 0.3051, 0.5397], ["Ti", 0.1562, 0.2254, 0.9281], ["Ti", 0.9657, 0.6138, 0.6629], ["Ti", 0.7119, 0.3175, 0.9339], ["Ti", 0.4187, 0.2763, 0.9638], ["O", 0.0649, 0.6363, 0.5417], ["O", 0.4678, 0.8799, 0.3229], ["Ti", 0.7328, 0.5526, 0.0322], ["Ti", 0.2159, 0.8784, 0.7884], ["O", 0.0376, 0.576, 0.2977], ["Ti", 0.0902, 0.6608, 0.9419], ["O", 0.6536, 0.3919, 0.0512], ["Ti", 0.5671, 0.9443, 0.6459], ["O", 0.4547, 0.4207, 0.8815], ["O", 0.4178, 0.3881, 0.4605], ["O", 0.442, 0.0408, 0.6604], ["Ti", 0.8393, 0.3875, 0.5778], ["O", 0.1988, 0.0017, 0.6868], ["O", 0.6185, 0.5833, 0.1369], ["Ti", 0.9507, 0.616, 0.1628], ["O", 0.8932, 0.0296, 0.5919], ["O", 0.6894, 0.4213, 0.5106], ["O", 0.8404, 0.4875, 0.1866], ["O", 0.5401, 0.6345, 0.4319], ["O", 0.2694, 0.3584, 0.9412], ["O", 0.0773, 0.722, 0.1026], ["Ti", 0.9648, 0.3813, 0.9693], ["O", 0.2756, 0.7692, 0.698], ["O", 0.4958, 0.8038, 0.601], ["O", 0.7211, 0.7515, 0.5199], ["Ti", 0.8016, 0.0929, 0.6987], ["Ti", 0.1136, 0.3539, 0.6896], ["Ba", 0.0101, 0.1217, 0.3879], ["O", 0.8139, 0.5581, 0.6274], ["O", 0.3198, 0.1968, 0.5456], ["O", 0.2995, 0.1533, 0.0068], ["O", 0.8238, 0.4528, 0.9355], ["O", 0.4225, 0.5136, 0.2479], ["O", 0.3217, 0.9293, 0.8936], ["Ti", 0.406, 0.5325, 0.4046]]}, "run_times": ["r²SCAN and HSE06 on the channel's crystal in our DFT code (4 atoms): 11 s on 16 vCPUs (Intel Xeon).", "melt and quench of the insulator on the channel with PET-MAD, 10 runs (287 atoms): 811 to 1,988 s each on 16 vCPUs (AMD EPYC, Intel Xeon).", "r²SCAN relaxation of the stack in our DFT code, 10 runs (377 atoms): 428 to 2,160 s each on 16 vCPUs (AMD EPYC, Intel Xeon).", "melt, quench and vibrations of the glass with PET-MAD, on its energy's gradient, 6 runs (104 atoms): 2,004 to 4,101 s each on 4 vCPUs (AMD EPYC, Intel Xeon).", "r²SCAN relaxation of the glass in our DFT code, 6 runs (104 atoms): 92 to 647 s each on 16 vCPUs (AMD EPYC, Intel Xeon).", "levels of the glass in our DFT code, once with HSE06 and twice with dielectric-dependent PBE0, 6 runs (104 atoms): 461 to 753 s each on 16 vCPUs (AMD EPYC, Intel Xeon)."]}